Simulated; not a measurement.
{"formula": "Ba2InSbSe5", "space_group": "Cmc2_1", "property": "surface energy and band edges", "of": {"face": "(0 2 1)", "terminations": ["Se, with Se at 0.65 Å and Sb at 1.11 Å beneath it as cut", "Se, with Se at 0.29 Å and In at 0.61 Å beneath it as cut"]}, "method": {"name": "r²SCAN+rVV10 on a slab", "program": "dft"}, "notes": ["The cut parts a slightly buckled plane of atoms, and a face that ends in the whole plane can have very different values.", "The cut breaks 10.0 Ba–Se (3.31 to 3.69 Å) and 2.9 In–Se (2.66 Å) bonds per nm², besides 2.9 Sb–Se (3.34 Å) contacts, for the two new faces together.", "The slab's two sides differ, so its energy and stress are their means, and any pair of numbers is in the order of the terminations.", "The slab is bare and stoichiometric. A learned potential (PET-OMat) chose its cut and starting positions, from which r²SCAN+rVV10 relaxed it, with its middle held.", "The values leave out spin–orbit coupling.", "The remaining notes are on the crystal's structure and ground state.", "Without spin–orbit coupling, a narrow gap in r²SCAN+rVV10 of a compound of Sb, Te, Hg or Tl can be too wide as well as too narrow."], "caution": "Some of these results are doubtful; see the notes after them.", "structure": {"cell": {"a": 4.304, "b": 19.022, "c": 13.157}, "sites": [["Ba", "4a", 0, 0.1134, 0], ["Ba", "4a", 0, 0.1297, 0.3788], ["In", "4a", 0, 0.4393, 0.2418], ["Sb", "4a", 0, 0.218, 0.6658], ["Se", "4a", 0, 0.0439, 0.6306], ["Se", "4a", 0, 0.2836, 0.0252], ["Se", "4a", 0, 0.3104, 0.3213], ["Se", "4a", 0, 0.3545, 0.687], ["Se", "4a", 0, 0.4963, 0.9121]], "relaxed_in": "r²SCAN+rVV10", "starting_structure": "a measured one from the Crystallography Open Database", "slab": {"atoms": 54, "thickness_A": 23.1, "surface_cell": {"a": 4.3, "b": 16.38, "gamma": 82.4}}}, "values": {"mean_surface_energy_J_per_m2": null, "ionisation_energy_eV": null, "electron_affinity_eV": null}, "ground_state": {"method": "r²SCAN+rVV10", "program": "dft", "energy_above_hull_meV_per_atom": 0, "magnetic_order": "none"}, "notes_on_the_results": {"notes": ["More than 3.5 Å below the face, neighbouring atoms move 0.5 Å against each other as the slab relaxes, so it may no longer be a piece of this crystal. So its figures are unreliable, and none is given as a value."], "on_the_method": {"known_error": "None applies, since it gives no value."}}, "run_times": {"this_property": ["The learned potential PET-OMat, first guess at the structure, which DFT may not use (18 atoms): 8 s on 4 vCPUs (AMD EPYC).", "The learned potential PET-OMat, screening and relaxations of candidate slabs, 4 runs (at most 128 atoms): from 68 s (1 face) to 8.6 min (14 faces) on 16 vCPUs (AMD EPYC), summing to 14 min.", "r²SCAN+rVV10 relaxation in a fixed cell, 11 runs (cell with vacuum): from 36 s (36 atoms, 4 k-points, 6 steps) to 8.2 min (144 atoms, 4 k-points, 8 steps) on 16 vCPUs (AMD EPYC), summing to 28 min.", "r²SCAN+rVV10 single point, 23 runs: from 18 s (18 atoms, 84 k-points) to 4.8 min (144 atoms, 6 k-points, cell with vacuum) on 16 vCPUs (AMD EPYC), summing to 41 min.", "r²SCAN+rVV10 single point, 5 runs: from 34 s (18 atoms, 30 k-points) to 43 s (18 atoms, 48 k-points) on 4 vCPUs (AMD EPYC), summing to 3.1 min.", "r²SCAN+rVV10 single point with band energies, 4 runs (cell with vacuum): from 2.9 min (54 atoms, 10 k-points, bands at 21 k-points) to 12 min (144 atoms, 6 k-points, bands at 9 k-points) on 16 vCPUs (AMD EPYC), summing to 27 min.", "r²SCAN+rVV10 single point with band energies, 2 runs (18 atoms, bands at 1 k-point): 23 s (20 k-points) and 34 s (40 k-points) on 4 vCPUs (AMD EPYC).", "HSE06 single point with band energies (18 atoms, 40 k-points, bands at 2 k-points): 65 s on 32 vCPUs (AMD EPYC).", "HSE06 single point, 2 runs (cell with vacuum): 57 s (36 atoms, 3 k-points) and 2.6 min (90 atoms, 1 k-point) on 16 vCPUs (AMD EPYC).", "Together these used 31 vCPU-hours.", "These runs were for 8 cuts of its faces together."]}}